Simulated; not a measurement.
{"series": "surface segregation, as the dopant changes (its sublattice: anion sites; crystal: GaAs; face: (110); cover: none)", "what_changes": "the dopant", "about": "These values are gathered from the members' own records, and the series may have further members that aren't given here. A pair of members is compared in the methods that have both. The methods disagree on it if two put it in opposite orders, each by more than any stated margin, and it's otherwise too close to tell if one is within that margin. Signs are counted likewise. A percentage is null where the mean size is within the margin. Agreement between methods doesn't show that they're right.", "quantities": [{"quantity": "the segregation energy from a deep layer to the lowest site in the outermost layer of the atoms that it replaces, with any cover left in place, in eV", "methods_and_checks": ["Plane-wave PAW DFT on slabs in the DFT code, with no zero-point terms. The structures were relaxed with r²SCAN+rVV10, and any other method is a single point on those. This sort of step missed our check against measurements. Against 6 measured segregation enthalpies on Si(001) and Ge(001), r²SCAN+rVV10 was off by 0.29 eV on average (53% of their mean size), and too low in 4. On the same structures the error was 0.30 eV (53%) in HSE06-D3(BJ), 0.26 eV (47%) in rev-vdW-DF2, 0.28 eV (51%) in RPBE. Of 9 differences over 0.3 eV between those cases, r²SCAN+rVV10 had the right sign in 8, and was off by 0.39 eV (72%) on average. The references are all one laboratory's, from growth that may not have reached equilibrium, and no compound was checked. RPBE has no dispersion term, so can put a state that dispersion binds, as it does a large adsorbed molecule, far too high. The methods' agreement is therefore also counted without it. "], "members": [{"member": "Bi", "r²SCAN+rVV10": -0.83, "HSE06-D3(BJ)": -0.75, "rev-vdW-DF2": -0.83, "RPBE": -0.87, "ωB97M-V": -0.78}, {"member": "C", "note": "The program warned of one of its states in HSE06-D3(BJ).", "r²SCAN+rVV10": 0.14, "HSE06-D3(BJ)": -0.13, "rev-vdW-DF2": 0.53, "RPBE": 0.45}, {"member": "N", "r²SCAN+rVV10": -0.29, "HSE06-D3(BJ)": -0.41, "rev-vdW-DF2": -0.11, "RPBE": -0.14, "ωB97M-V": -0.29}, {"member": "O", "note": "Its own record lists a doubt.", "r²SCAN+rVV10": -1.15, "HSE06-D3(BJ)": -1.37, "rev-vdW-DF2": -0.94, "RPBE": -0.85}, {"member": "P", "r²SCAN+rVV10": 0.2, "HSE06-D3(BJ)": 0.17, "rev-vdW-DF2": 0.24, "RPBE": 0.23, "ωB97M-V": 0.18}, {"member": "S", "note": "Its own record lists a doubt. On a finer k-mesh, r²SCAN+rVV10 gives -0.83 eV. The program warned of one of its states in HSE06-D3(BJ).", "r²SCAN+rVV10": -0.94, "HSE06-D3(BJ)": -1.03, "rev-vdW-DF2": -0.75, "RPBE": -0.78}, {"member": "Sb", "r²SCAN+rVV10": -0.39, "HSE06-D3(BJ)": -0.32, "rev-vdW-DF2": -0.39, "RPBE": -0.41, "ωB97M-V": -0.34}, {"member": "Se", "note": "Its own record lists a doubt. On a finer k-mesh, r²SCAN+rVV10 gives -0.86 eV. The program warned of one of its states in HSE06-D3(BJ).", "r²SCAN+rVV10": -0.94, "HSE06-D3(BJ)": -0.99, "rev-vdW-DF2": -0.78, "RPBE": -0.79}, {"member": "Si", "note": "The program warned of one of its states in HSE06-D3(BJ).", "r²SCAN+rVV10": 0.06, "HSE06-D3(BJ)": -0.24, "rev-vdW-DF2": 0.34, "RPBE": 0.33}, {"member": "Te", "note": "Its own record lists a doubt. On a finer k-mesh, r²SCAN+rVV10 gives -1.07 eV. The program warned of one of its states in HSE06-D3(BJ).", "r²SCAN+rVV10": -1.11, "HSE06-D3(BJ)": -1.07, "rev-vdW-DF2": -0.98, "RPBE": -1.02}], "agreement": {"margin": 0.03, "all methods but RPBE": {"on_each_member's_sign": {"agree": 8, "disagree": 2}, "on_each_pair's_order": {"agree": 38, "disagree": 6, "too_close_to_tell": 1}}, "all methods": {"on_each_member's_sign": {"agree": 8, "disagree": 2}, "on_each_pair's_order": {"agree": 37, "disagree": 6, "too_close_to_tell": 2}}, "HSE06-D3(BJ) against r²SCAN+rVV10": {"on_each_member's_sign": {"agree": 8, "disagree": 2}, "on_each_pair's_order": {"agree": 43, "disagree": 1, "too_close_to_tell": 1}, "mean_difference": -0.089, "mean_absolute_difference_as_percent_of_the_mean_size": 21.0, "mean_absolute_difference_in_changes_between_members_as_percent_of_their_mean_size": 26.2}, "rev-vdW-DF2 against r²SCAN+rVV10": {"on_each_member's_sign": {"agree": 10, "disagree": 0}, "on_each_pair's_order": {"agree": 39, "disagree": 5, "too_close_to_tell": 1}, "mean_difference": 0.158, "mean_absolute_difference_as_percent_of_the_mean_size": 26.1, "mean_absolute_difference_in_changes_between_members_as_percent_of_their_mean_size": 23.0}, "ωB97M-V against r²SCAN+rVV10": {"on_each_member's_sign": {"agree": 4, "disagree": 0}, "on_each_pair's_order": {"agree": 6, "disagree": 0}, "mean_difference": 0.02, "mean_absolute_difference_as_percent_of_the_mean_size": 7.0, "mean_absolute_difference_in_changes_between_members_as_percent_of_their_mean_size": 8.2}, "RPBE against r²SCAN+rVV10": {"on_each_member's_sign": {"agree": 10, "disagree": 0}, "on_each_pair's_order": {"agree": 38, "disagree": 5, "too_close_to_tell": 2}, "mean_difference": 0.14, "mean_absolute_difference_as_percent_of_the_mean_size": 25.1, "mean_absolute_difference_in_changes_between_members_as_percent_of_their_mean_size": 24.0}}}, {"quantity": "the segregation energy from a deep layer to the lowest site in the second outermost layer of the atoms that it replaces, with any cover left in place, in eV", "methods_and_checks": ["Plane-wave PAW DFT on slabs in the DFT code, with no zero-point terms. The structures were relaxed with r²SCAN+rVV10, and any other method is a single point on those. This sort of step missed our check against measurements. Against 6 measured segregation enthalpies on Si(001) and Ge(001), r²SCAN+rVV10 was off by 0.29 eV on average (53% of their mean size), and too low in 4. On the same structures the error was 0.30 eV (53%) in HSE06-D3(BJ), 0.26 eV (47%) in rev-vdW-DF2, 0.28 eV (51%) in RPBE. Of 9 differences over 0.3 eV between those cases, r²SCAN+rVV10 had the right sign in 8, and was off by 0.39 eV (72%) on average. The references are all one laboratory's, from growth that may not have reached equilibrium, and no compound was checked. RPBE has no dispersion term, so can put a state that dispersion binds, as it does a large adsorbed molecule, far too high. The methods' agreement is therefore also counted without it. "], "members": [{"member": "Bi", "r²SCAN+rVV10": -0.14, "HSE06-D3(BJ)": -0.1, "rev-vdW-DF2": -0.16, "RPBE": -0.16, "ωB97M-V": -0.1}, {"member": "C", "note": "The program warned of one of its states in HSE06-D3(BJ).", "r²SCAN+rVV10": -0.15, "HSE06-D3(BJ)": -0.2, "rev-vdW-DF2": -0.07, "RPBE": -0.08}, {"member": "N", "r²SCAN+rVV10": -0.34, "HSE06-D3(BJ)": -0.38, "rev-vdW-DF2": -0.27, "RPBE": -0.28, "ωB97M-V": -0.37}, {"member": "O", "note": "Its own record lists a doubt.", "r²SCAN+rVV10": -0.54, "HSE06-D3(BJ)": -0.65, "rev-vdW-DF2": -0.36, "RPBE": -0.29}, {"member": "P", "r²SCAN+rVV10": 0.0, "HSE06-D3(BJ)": -0.01, "rev-vdW-DF2": 0.01, "RPBE": 0.01, "ωB97M-V": -0.01}, {"member": "S", "note": "Its own record lists a doubt. On a finer k-mesh, r²SCAN+rVV10 gives -0.35 eV. The program warned of one of its states in HSE06-D3(BJ).", "r²SCAN+rVV10": -0.46, "HSE06-D3(BJ)": -0.48, "rev-vdW-DF2": -0.39, "RPBE": -0.43}, {"member": "Sb", "r²SCAN+rVV10": -0.06, "HSE06-D3(BJ)": -0.04, "rev-vdW-DF2": -0.08, "RPBE": -0.08, "ωB97M-V": -0.04}, {"member": "Se", "note": "Its own record lists a doubt. On a finer k-mesh, r²SCAN+rVV10 gives -0.33 eV. The program warned of one of its states in HSE06-D3(BJ).", "r²SCAN+rVV10": -0.41, "HSE06-D3(BJ)": -0.41, "rev-vdW-DF2": -0.36, "RPBE": -0.39}, {"member": "Si", "note": "The program warned of one of its states in HSE06-D3(BJ).", "r²SCAN+rVV10": -0.04, "HSE06-D3(BJ)": -0.08, "rev-vdW-DF2": 0.01, "RPBE": 0.02}, {"member": "Te", "note": "Its own record lists a doubt. On a finer k-mesh, r²SCAN+rVV10 gives -0.38 eV. The program warned of one of its states in HSE06-D3(BJ).", "r²SCAN+rVV10": -0.42, "HSE06-D3(BJ)": -0.39, "rev-vdW-DF2": -0.39, "RPBE": -0.45}], "agreement": {"margin": 0.03, "all methods but RPBE": {"on_each_member's_sign": {"agree": 8, "disagree": 0, "too_close_to_tell": 2}, "on_each_pair's_order": {"agree": 31, "disagree": 2, "too_close_to_tell": 12}}, "all methods": {"on_each_member's_sign": {"agree": 8, "disagree": 0, "too_close_to_tell": 2}, "on_each_pair's_order": {"agree": 30, "disagree": 5, "too_close_to_tell": 10}}, "HSE06-D3(BJ) against r²SCAN+rVV10": {"on_each_member's_sign": {"agree": 9, "disagree": 0, "too_close_to_tell": 1}, "on_each_pair's_order": {"agree": 38, "disagree": 0, "too_close_to_tell": 7}, "mean_difference": -0.018, "mean_absolute_difference_as_percent_of_the_mean_size": 14.1, "mean_absolute_difference_in_changes_between_members_as_percent_of_their_mean_size": 22.1}, "rev-vdW-DF2 against r²SCAN+rVV10": {"on_each_member's_sign": {"agree": 8, "disagree": 0, "too_close_to_tell": 2}, "on_each_pair's_order": {"agree": 35, "disagree": 0, "too_close_to_tell": 10}, "mean_difference": 0.05, "mean_absolute_difference_as_percent_of_the_mean_size": 22.7, "mean_absolute_difference_in_changes_between_members_as_percent_of_their_mean_size": 27.5}, "ωB97M-V against r²SCAN+rVV10": {"on_each_member's_sign": {"agree": 3, "disagree": 0, "too_close_to_tell": 1}, "on_each_pair's_order": {"agree": 5, "disagree": 0, "too_close_to_tell": 1}, "mean_difference": 0.005, "mean_absolute_difference_as_percent_of_the_mean_size": 18.5, "mean_absolute_difference_in_changes_between_members_as_percent_of_their_mean_size": 21.8}, "RPBE against r²SCAN+rVV10": {"on_each_member's_sign": {"agree": 8, "disagree": 0, "too_close_to_tell": 2}, "on_each_pair's_order": {"agree": 35, "disagree": 3, "too_close_to_tell": 7}, "mean_difference": 0.043, "mean_absolute_difference_as_percent_of_the_mean_size": 22.3, "mean_absolute_difference_in_changes_between_members_as_percent_of_their_mean_size": 35.0}}}]}